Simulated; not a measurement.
{"material": "V₂H on AlN(0001)", "family": "contacts to nitride semiconductors", "design": {"semiconductor": "AlN", "face": "(0001)", "contact": "V2H"}, "name": "V₂H on AlN(0001)", "semiconductor": "AlN", "semiconductor_face": "(0001)", "contact": "V2H", "contact_structure": "relaxed from COD 2300580", "contact_space_group": "C2/m", "spin": "none, so any magnetic order is left out", "terminating_element": null, "segregated_element": null, "method": "Periodic cells of alternating semiconductor and contact, each with two interfaces and its own orientation of the contact, which takes the strain. The learned potential PET-MAD chose each cell's endings and arrangement. Our DFT code then relaxed all but the semiconductor's middle in r²SCAN (PAW, 480 eV). That build's own runs of the bulk crystals set its energies and levels against tables of the crystals' lattices, energies of formation and HSE06 band edges. Those tables and the comparison with measurements were made beforehand, with older builds of our DFT code. The potential searched cell 1 twice, on slabs with 6 and with 12 Å of the contact, and the first structure was kept unless the second was over 0.02 J/m² lower by that potential. A barrier joins r²SCAN's Fermi level to the bulk's HSE06 band edges through the electrostatic potential in that middle, with spin–orbit coupling in the valence edge. It is the named face's, and the interface energy is the mean of that face's and the opposite one's. The interface energy is against the bulk semiconductor and the strained contact, whose strain energy is the learned potential's, at the chemical potentials given, which are in the middle of any range that is left free, and against the pure element for any added atoms. That with no reservoir has each cell at the potentials that favour it least, of those that the two crystals allow. A relaxation has settled once its forces are under 0.12 eV/Å and the next step promises under 0.03 eV, or once they are under 0.35 eV/Å and two steps have gained under 0.03 eV.", "check_against_measurements": {"summary": "This method failed its comparison with measurements on such contacts. Against published electron barriers of 13 contacts on GaN and AlN, it was 1.16 eV off (root mean square), though studies of n-type and p-type layers differ by more than that among themselves. Within one study, the difference between two contacts was 1.00 eV off, which is worse than the 0.42 eV of predicting none. AlGaN₂, BN, most compounds and interface energies are unchecked. That comparison came before the search was made to favour stoichiometric faces, and a rerun of most of its cases was still worse than predicting none. The calculated gaps of GaN and AlN are 3.15 and 5.61 eV, against a measured 3.43 (Liu et al., MRS Proceedings) and 6.02 (Physical Review B 82, 075208, 2010). So these values are this method's, and aren't known to be a real contact's.", "properties": {}}, "notes": ["on this polar face the barrier is rough, as the potential's slope in the semiconductor's middle is followed in a straight line to the face", "every interface is clean and at 0 K; the search lets the outer 3 to 4 Å of each crystal mix, which for a reactive metal can take up most or all of the contact, as that may be only 11 Å thick", "the search is short and can miss the lowest arrangement, and the barriers have no image lowering or band bending", "the k-mesh is shifted to leave out the zone's centre, so states at a band's very edge aren't sampled; a negative barrier means that the Fermi level lies in the band, and its size is rough", "VASP supplied the band edges' small steps from the k-mesh to the true extrema, and the spin–orbit shift", "in choosing the cells, any more or less N than a stoichiometric face has was priced at whichever end of the semiconductor's range of chemical potentials favours it least", "the search could add or remove outer atoms, so the element that meets the contact needn't be the one that usually ends this face"], "electron_barrier_eV": 2.12, "hole_barrier_eV": 3.49, "hse06_band_gap_eV": 5.61, "interface_energy_J_per_m2": 2.21, "interface_energy_with_no_reservoir_J_per_m2": 2.34, "values_are": "means over the cells", "cells_without_a_result": 0, "barrier_standard_error_eV": 0.16, "barrier_standard_error_is": "from these cells' scatter", "chemical_potentials_against_the_elements_eV": {"Al": -1.63, "N": -1.63, "V": -0.13, "H": -0.27}, "cells": [{"contact_face": "(111)", "contact_strains_percent": [6.9, -5.2], "area_angstrom2": 41.8, "formula": "H22Al45N45V36", "electron_barrier_eV": 2.1, "hole_barrier_eV": 3.51, "interface_energy_J_per_m2": 2.22, "rough_electron_barrier_at_the_opposite_face_eV": 1.88, "k_mesh": [6, 4, 1], "largest_force_eV_per_angstrom": 0.064, "relaxation_settled": true, "thickest_mixed_layer_angstrom": 0.0, "contact_atoms": 58, "contact_atoms_over_3.6_angstrom_from_the_semiconductors": 35, "structure_from_the_learned_potential": {"lattice_angstrom": [[-0.0, 5.38, 0.0], [-7.765, -2.69, 0.0], [0.436, 0.96, 35.738]], "species": ["H", "V", "V", "V", "V", "V", "V", "H", "H", "H", "H", "V", "V", "V", "V", "V", "V", "N", "N", "N", "N", "N", "Al", "Al", "Al", "Al", "Al", "N", "N", "N", "N", "N", "Al", "Al", "Al", "Al", "Al", "N", "N", "N", "N", "N", "Al", "Al", "Al", "Al", "Al", "N", "N", "N", "N", "N", "Al", "Al", "Al", "Al", "Al", "N", "N", "N", "N", "N", "Al", "Al", "Al", "Al", "Al", "N", "N", "N", "N", "N", "Al", "Al", "Al", "Al", "Al", "N", "N", "N", "N", "N", "Al", "Al", "Al", "Al", "Al", "N", "N", "N", "N", "N", "Al", "Al", "Al", "Al", "Al", "N", "N", "N", "N", "N", "Al", "Al", "Al", "Al", "Al", "H", "H", "H", "H", "H", "H", "V", "V", "V", "V", "V", "V", "H", "H", "V", "V", "V", "V", "V", "V", "H", "H", "H", "V", "V", "V", "V", "V", "V", "H", "H", "H", "V", "V", "V", "V", "V", "V", "H", "H", "H"], "cartesian_positions_angstrom": [[-1.526, 3.436, -14.564], [-5.068, 0.414, -14.266], [-2.548, -0.489, -14.236], [-5.124, 3.123, -14.235], [-0.068, 1.23, -14.226], [-2.625, 2.115, -14.199], [-7.745, 1.425, -14.173], [-6.746, -0.056, -13.986], [-5.347, 1.774, -13.082], [-4.822, -0.123, -12.544], [-7.644, 1.174, -12.385], [-3.821, 1.315, -12.212], [-6.536, -0.418, -12.202], [-3.743, 3.888, -12.163], [-1.475, 2.923, -12.098], [-6.533, 2.698, -12.079], [-1.389, 0.435, -12.055], [-4.674, 2.678, -10.447], [-3.085, 0.01, -10.444], [-0.002, 0.001, -10.293], [-6.229, -0.017, -10.222], [-1.527, 2.7, -10.147], [-4.676, -0.892, -9.699], [-3.106, 1.808, -9.693], [-6.218, 1.752, -9.634], [-1.543, 4.49, -9.632], [-7.748, -0.914, -9.622], [-4.642, -0.906, -7.825], [-3.125, 1.785, -7.817], [-6.205, 1.798, -7.782], [-1.56, 4.498, -7.777], [-7.762, -0.906, -7.752], [-1.56, 2.686, -7.176], [-6.204, -0.008, -7.169], [-4.655, 2.691, -7.164], [-3.113, 0.003, -7.163], [-7.764, -2.691, -7.145], [-6.206, -0.002, -5.29], [-3.11, 0.002, -5.287], [-4.658, 2.692, -5.288], [0.001, -0.006, -5.274], [-1.559, 2.688, -5.292], [-0.001, 1.793, -4.673], [-4.659, -0.897, -4.666], [-6.21, 1.791, -4.668], [-1.556, 4.48, -4.669], [-3.106, 1.794, -4.668], [-0.0, 1.793, -2.781], [-4.659, -0.897, -2.781], [-6.212, 1.793, -2.781], [-1.553, 4.483, -2.781], [-3.106, 1.793, -2.781], [-6.212, -0.0, -2.193], [-3.106, -0.0, -2.193], [-4.659, 2.69, -2.193], [0.0, 0.0, -2.193], [-1.553, 2.69, -2.193], [-6.212, -0.0, -0.294], [-3.106, -0.0, -0.294], [-4.659, 2.69, -0.294], [0.0, 0.0, -0.294], [-1.553, 2.69, -0.294], [-0.0, 1.793, 0.294], [-4.659, -0.897, 0.294], [-6.212, 1.793, 0.294], [-1.553, 4.483, 0.294], [-3.106, 1.793, 0.294], [-0.0, 1.793, 2.193], [-4.659, -0.897, 2.193], [-6.212, 1.793, 2.193], [-1.553, 4.483, 2.193], [-3.106, 1.793, 2.193], [-6.212, -0.0, 2.781], [-3.106, -0.0, 2.781], [-4.659, 2.69, 2.781], [0.0, 0.0, 2.781], [-1.553, 2.69, 2.781], [-6.214, -0.0, 4.697], [-3.105, 0.001, 4.694], [-4.658, 2.69, 4.698], [0.001, 0.0, 4.694], [-1.553, 2.689, 4.688], [-0.005, 1.793, 5.257], [-4.658, -0.894, 5.256], [-6.213, 1.794, 5.258], [-1.552, 4.479, 5.254], [-3.101, 1.795, 5.258], [-1.55, 4.476, 7.17], [-4.658, -0.89, 7.179], [-0.011, 1.791, 7.181], [-3.096, 1.798, 7.183], [-6.211, 1.796, 7.186], [-4.65, 2.695, 7.709], [-6.222, -0.005, 7.715], [-3.093, 0.0, 7.721], [-0.01, -0.002, 7.727], [-1.551, 2.698, 7.752], [-6.237, -0.01, 9.644], [-4.645, 2.702, 9.648], [-3.087, -0.003, 9.642], [-0.008, 5.371, 9.661], [-1.552, 2.698, 9.719], [-6.203, 1.79, 10.151], [-4.66, -0.869, 10.173], [-3.107, 1.781, 10.205], [-0.007, 1.773, 10.252], [-1.556, 4.494, 10.334], [-4.761, -0.215, 11.785], [-5.966, 1.821, 11.87], [-2.996, 1.711, 12.065], [-0.405, 0.892, 12.131], [-2.921, -1.008, 12.155], [-0.366, 3.371, 12.176], [-4.548, 1.292, 13.019], [-7.334, 2.119, 13.034], [-2.025, 0.381, 13.06], [-2.062, 3.119, 13.077], [-4.509, -1.274, 13.18], [-7.399, -0.57, 13.22], [-6.214, -1.917, 13.387], [-5.755, 0.106, 13.468], [-3.313, 2.241, 15.104], [-5.914, 3.104, 15.167], [-0.764, 1.335, 15.15], [-0.779, 3.944, 15.164], [-3.346, -0.546, 15.164], [-5.953, 0.359, 15.228], [-2.388, 0.858, 15.649], [-4.917, 1.727, 15.629], [-7.554, 2.643, 15.658], [-2.043, 3.167, 17.249], [-4.643, -1.332, 17.255], [-7.216, -0.406, 17.265], [-7.275, 2.134, 17.337], [-2.107, 0.328, 17.327], [-4.7, 1.232, 17.326], [-1.078, 1.725, 17.679], [-3.667, 2.622, 17.704], [-6.266, -1.843, 17.743], [-0.795, 4.098, 19.378], [-3.374, -0.413, 19.375], [-5.957, 0.513, 19.392], [-6.027, 3.062, 19.452], [-0.847, 1.272, 19.422], [-3.435, 2.137, 19.43], [-7.586, -0.035, 19.782], [-2.418, 3.522, 19.781], [-4.994, -0.933, 19.774]]}, "structure_relaxed_in_r2scan": {"lattice_angstrom": [[0.0, 5.38, 0.0], [-7.765, -2.69, 0.0], [0.395, 0.905, 35.646]], "species": ["H", "V", "V", "V", "V", "V", "V", "H", "H", "H", "H", "V", "V", "V", "V", "V", "V", "N", "N", "N", "N", "N", "Al", "Al", "Al", "Al", "Al", "N", "N", "N", "N", "N", "Al", "Al", "Al", "Al", "Al", "N", "N", "N", "N", "N", "Al", "Al", "Al", "Al", "Al", "N", "N", "N", "N", "N", "Al", "Al", "Al", "Al", "Al", "N", "N", "N", "N", "N", "Al", "Al", "Al", "Al", "Al", "N", "N", "N", "N", "N", "Al", "Al", "Al", "Al", "Al", "N", "N", "N", "N", "N", "Al", "Al", "Al", "Al", "Al", "N", "N", "N", "N", "N", "Al", "Al", "Al", "Al", "Al", "N", "N", "N", "N", "N", "Al", "Al", "Al", "Al", "Al", "H", "H", "H", "H", "H", "H", "V", "V", "V", "V", "V", "V", "H", "H", "V", "V", "V", "V", "V", "V", "H", "H", "H", "V", "V", "V", "V", "V", "V", "H", "H", "H", "V", "V", "V", "V", "V", "V", "H", "H", "H"], "cartesian_positions_angstrom": [[-1.459, 3.397, -14.524], [-5.03, 0.423, -14.262], [-2.523, -0.5, -14.21], [-5.106, 3.121, -14.194], [-0.055, 1.239, -14.178], [-2.618, 2.087, -14.173], [-7.703, 1.443, -14.119], [-6.707, -0.08, -14.01], [-5.397, 1.749, -13.061], [-4.775, -0.122, -12.521], [-7.687, 1.205, -12.346], [-3.786, 1.317, -12.224], [-6.486, -0.399, -12.214], [-3.748, 3.864, -12.157], [-1.455, 2.836, -12.01], [-6.42, 2.795, -11.994], [-1.32, 0.418, -12.095], [-4.697, 2.672, -10.406], [-3.088, 0.004, -10.385], [0.014, 0.002, -10.272], [-6.228, -0.013, -10.162], [-1.52, 2.718, -10.085], [-4.674, -0.887, -9.704], [-3.109, 1.806, -9.707], [-6.222, 1.744, -9.618], [-1.543, 4.517, -9.635], [-7.74, -0.91, -9.624], [-4.641, -0.908, -7.789], [-3.127, 1.788, -7.792], [-6.207, 1.799, -7.742], [-1.556, 4.506, -7.747], [-7.762, -0.909, -7.721], [-1.561, 2.689, -7.196], [-6.203, -0.011, -7.179], [-4.654, 2.693, -7.167], [-3.113, 0.007, -7.17], [-7.764, -2.689, -7.145], [-6.205, -0.002, -5.275], [-3.109, 0.004, -5.272], [-4.656, 2.693, -5.271], [0.001, -0.006, -5.256], [-1.559, 2.69, -5.283], [-0.002, 1.795, -4.687], [-4.658, -0.895, -4.677], [-6.208, 1.79, -4.679], [-1.556, 4.48, -4.681], [-3.105, 1.796, -4.679], [0.0, 1.793, -2.781], [-4.659, -0.897, -2.781], [-6.212, 1.793, -2.781], [-1.553, 4.483, -2.781], [-3.106, 1.793, -2.781], [-6.212, 0.0, -2.193], [-3.106, 0.0, -2.193], [-4.659, 2.69, -2.193], [0.0, 0.0, -2.193], [-1.553, 2.69, -2.193], [-6.212, 0.0, -0.294], [-3.106, 0.0, -0.294], [-4.659, 2.69, -0.294], [0.0, 0.0, -0.294], [-1.553, 2.69, -0.294], [0.0, 1.793, 0.294], [-4.659, -0.897, 0.294], [-6.212, 1.793, 0.294], [-1.553, 4.483, 0.294], [-3.106, 1.793, 0.294], [0.0, 1.793, 2.193], [-4.659, -0.897, 2.193], [-6.212, 1.793, 2.193], [-1.553, 4.483, 2.193], [-3.106, 1.793, 2.193], [-6.212, 0.0, 2.781], [-3.106, 0.0, 2.781], [-4.659, 2.69, 2.781], [0.0, 0.0, 2.781], [-1.553, 2.69, 2.781], [-6.213, 0.002, 4.681], [-3.102, 0.003, 4.681], [-4.656, 2.691, 4.683], [0.001, 0.002, 4.679], [-1.553, 2.692, 4.677], [-0.004, 1.794, 5.271], [-4.656, -0.892, 5.265], [-6.212, 1.797, 5.271], [-1.55, 4.482, 5.274], [-3.1, 1.796, 5.275], [-1.548, 4.48, 7.174], [-4.654, -0.889, 7.16], [-0.005, 1.794, 7.168], [-3.093, 1.799, 7.179], [-6.212, 1.8, 7.173], [-4.651, 2.7, 7.739], [-6.215, -0.004, 7.747], [-3.098, -0.001, 7.76], [-0.006, 0.007, 7.773], [-1.54, 2.697, 7.791], [-6.213, -0.002, 9.63], [-4.644, 2.706, 9.644], [-3.096, 0.002, 9.657], [0.004, 5.382, 9.677], [-1.538, 2.693, 9.714], [-6.193, 1.789, 10.169], [-4.663, -0.879, 10.267], [-3.105, 1.793, 10.213], [0.037, 1.796, 10.368], [-1.548, 4.496, 10.347], [-4.88, -0.114, 11.836], [-6.008, 1.827, 11.848], [-3.041, 1.633, 12.024], [-0.535, 0.768, 12.102], [-2.995, -1.081, 12.05], [-0.425, 3.252, 12.064], [-4.608, 1.282, 13.013], [-7.45, 2.076, 13.01], [-2.108, 0.303, 13.008], [-2.15, 3.053, 12.998], [-4.496, -1.255, 13.15], [-7.545, -0.683, 13.166], [-6.232, -1.963, 13.303], [-6.316, 0.665, 13.421], [-3.376, 2.237, 15.073], [-5.981, 3.12, 15.098], [-0.812, 1.321, 15.111], [-0.852, 3.918, 15.129], [-3.424, -0.57, 15.124], [-6.019, 0.33, 15.167], [-2.455, 0.848, 15.641], [-4.999, 1.717, 15.593], [-7.608, 2.616, 15.628], [-2.068, 3.145, 17.217], [-4.675, -1.345, 17.217], [-7.239, -0.419, 17.224], [-7.305, 2.117, 17.292], [-2.14, 0.297, 17.305], [-4.747, 1.21, 17.282], [-1.099, 1.689, 17.641], [-3.696, 2.588, 17.638], [-6.298, -1.866, 17.69], [-0.802, 4.049, 19.305], [-3.388, -0.445, 19.312], [-5.974, 0.484, 19.322], [-6.046, 3.026, 19.386], [-0.872, 1.212, 19.371], [-3.459, 2.106, 19.362], [-7.599, -0.097, 19.737], [-2.421, 3.471, 19.723], [-5.019, -0.969, 19.736]]}}, {"contact_face": "(111)", "contact_strains_percent": [4.0, -2.6], "area_angstrom2": 41.8, "formula": "H23Al45N45V41", "electron_barrier_eV": 1.89, "hole_barrier_eV": 3.72, "interface_energy_J_per_m2": 2.11, "rough_electron_barrier_at_the_opposite_face_eV": 2.57, "k_mesh": [6, 4, 1], "largest_force_eV_per_angstrom": 0.076, "relaxation_settled": true, "thickest_mixed_layer_angstrom": 0.0, "contact_atoms": 64, "contact_atoms_over_3.6_angstrom_from_the_semiconductors": 44, "structure_from_the_learned_potential": {"lattice_angstrom": [[0.0, 5.38, 0.0], [-7.765, -2.69, 0.0], [-0.925, 1.427, 36.905]], "species": ["H", "H", "H", "V", "V", "V", "V", "V", "V", "H", "H", "H", "H", "V", "V", "V", "V", "V", "V", "N", "N", "N", "N", "N", "Al", "Al", "Al", "Al", "Al", "N", "N", "N", "N", "N", "Al", "Al", "Al", "Al", "Al", "N", "N", "N", "N", "N", "Al", "Al", "Al", "Al", "Al", "N", "N", "N", "N", "N", "Al", "Al", "Al", "Al", "Al", "N", "N", "N", "N", "N", "Al", "Al", "Al", "Al", "Al", "N", "N", "N", "N", "N", "Al", "Al", "Al", "Al", "Al", "N", "N", "N", "N", "N", "Al", "Al", "Al", "Al", "Al", "N", "N", "N", "N", "N", "Al", "Al", "Al", "Al", "Al", "N", "N", "N", "N", "N", "Al", "Al", "Al", "Al", "Al", "H", "V", "V", "V", "V", "V", "H", "H", "H", "H", "H", "V", "V", "V", "V", "V", "V", "H", "V", "V", "V", "H", "H", "H", "V", "V", "V", "V", "V", "V", "H", "H", "H", "V", "V", "V", "V", "V", "V", "H", "H", "H", "V", "V", "V"], "cartesian_positions_angstrom": [[-6.241, 0.064, -14.502], [-3.77, 0.959, -14.238], [-1.092, 1.874, -14.303], [-6.968, -1.588, -14.358], [-3.026, 2.615, -14.315], [-4.418, -0.727, -14.326], [-1.813, 0.17, -14.294], [-5.608, 1.739, -14.294], [-0.391, 3.567, -14.277], [-3.058, 2.374, -12.497], [-5.45, 1.428, -12.493], [-1.745, 0.313, -12.466], [-0.104, 3.518, -12.456], [-1.073, 2.02, -12.332], [-3.791, 0.618, -12.288], [-5.006, 3.184, -12.195], [-2.511, 4.058, -12.178], [-7.559, 2.694, -12.163], [-6.278, -0.143, -12.083], [-1.563, 2.709, -10.379], [-3.096, -0.026, -10.36], [-4.657, 2.686, -10.266], [-7.75, 2.674, -10.186], [-6.212, 0.018, -10.164], [-3.087, 1.788, -9.706], [-0.016, 1.795, -9.666], [-4.641, -0.896, -9.665], [-1.535, 4.48, -9.646], [-6.196, 1.807, -9.612], [-3.098, 1.784, -7.818], [-4.649, -0.899, -7.785], [-1.564, 4.475, -7.783], [-0.016, 1.799, -7.783], [-6.205, 1.798, -7.747], [-6.213, -0.005, -7.171], [-4.646, 2.688, -7.168], [-0.004, 0.002, -7.166], [-3.108, 0.001, -7.165], [-1.56, 2.685, -7.162], [-6.212, -0.005, -5.285], [-3.106, 0.002, -5.284], [-4.652, 2.689, -5.283], [-0.004, -0.0, -5.282], [-1.558, 2.688, -5.281], [-0.001, 1.793, -4.674], [-4.659, -0.898, -4.674], [-6.211, 1.792, -4.679], [-1.554, 4.482, -4.672], [-3.106, 1.792, -4.668], [0.0, 1.793, -2.781], [-4.659, -0.897, -2.781], [-6.212, 1.793, -2.781], [-1.553, 4.483, -2.781], [-3.106, 1.793, -2.781], [-6.212, 0.0, -2.193], [-3.106, 0.0, -2.193], [-4.659, 2.69, -2.193], [0.0, 0.0, -2.193], [-1.553, 2.69, -2.193], [-6.212, 0.0, -0.294], [-3.106, 0.0, -0.294], [-4.659, 2.69, -0.294], [0.0, 0.0, -0.294], [-1.553, 2.69, -0.294], [0.0, 1.793, 0.294], [-4.659, -0.897, 0.294], [-6.212, 1.793, 0.294], [-1.553, 4.483, 0.294], [-3.106, 1.793, 0.294], [0.0, 1.793, 2.193], [-4.659, -0.897, 2.193], [-6.212, 1.793, 2.193], [-1.553, 4.483, 2.193], [-3.106, 1.793, 2.193], [-6.212, 0.0, 2.781], [-3.106, 0.0, 2.781], [-4.659, 2.69, 2.781], [0.0, 0.0, 2.781], [-1.553, 2.69, 2.781], [-6.21, -0.0, 4.695], [-3.108, 0.001, 4.696], [-4.657, 2.691, 4.697], [-0.0, 0.0, 4.696], [-1.554, 2.69, 4.694], [-0.0, 1.796, 5.253], [-4.658, -0.896, 5.259], [-6.211, 1.793, 5.254], [-1.556, 4.483, 5.254], [-3.104, 1.794, 5.258], [-1.557, 4.487, 7.177], [-0.001, 1.797, 7.176], [-6.21, 1.792, 7.179], [-3.1, 1.796, 7.188], [-4.658, -0.896, 7.19], [-0.001, 0.002, 7.716], [-4.658, 2.686, 7.727], [-1.547, 2.699, 7.733], [-6.216, 0.0, 7.73], [-3.105, 0.003, 7.734], [-0.004, 0.001, 9.636], [-1.537, 2.706, 9.673], [-6.22, 0.003, 9.669], [-4.653, 2.677, 9.666], [-3.116, 0.002, 9.677], [-4.672, -0.912, 10.194], [-3.086, 1.808, 10.206], [-6.224, 1.799, 10.214], [-0.001, 1.774, 10.233], [-1.545, 4.51, 10.23], [-4.732, 0.901, 11.815], [-4.705, 2.691, 12.208], [-6.163, -0.172, 12.224], [-3.149, 0.14, 12.236], [-1.65, 2.842, 12.286], [-7.659, 2.586, 12.299], [-7.724, 0.786, 12.492], [-3.246, 3.731, 12.476], [-1.654, 0.937, 12.908], [-7.343, -1.174, 13.101], [-4.686, 2.639, 14.124], [-3.87, -1.165, 14.186], [-5.271, 0.97, 14.231], [-0.05, 2.908, 14.288], [-2.689, 1.723, 14.291], [-1.269, -0.256, 14.356], [-6.47, -2.048, 14.354], [-1.904, 3.384, 14.222], [-2.022, 3.3, 16.335], [-4.62, 2.421, 16.349], [-7.195, 1.549, 16.379], [-3.94, -1.28, 16.274], [-6.498, -2.159, 16.344], [-1.332, -0.384, 16.386], [-3.234, 0.374, 16.346], [-5.796, -0.479, 16.349], [-0.619, 1.306, 16.398], [-1.409, -0.54, 18.438], [-3.985, -1.434, 18.418], [-6.567, -2.329, 18.442], [-3.284, 0.239, 18.412], [-5.877, -0.652, 18.412], [-0.702, 1.132, 18.408], [-2.596, 1.919, 18.424], [-5.169, 1.016, 18.442], [-0.006, 2.805, 18.445], [-0.787, 0.984, 20.514], [-3.355, 0.086, 20.506], [-5.942, -0.814, 20.493], [-2.693, 1.764, 20.666], [-5.256, 0.867, 20.512], [-0.091, 2.665, 20.512], [-1.975, 3.435, 20.509], [-4.547, 2.538, 20.519], [-7.142, 1.647, 20.504]]}, "structure_relaxed_in_r2scan": {"lattice_angstrom": [[0.0, 5.38, 0.0], [-7.765, -2.69, 0.0], [-0.836, 1.526, 36.908]], "species": ["H", "H", "H", "V", "V", "V", "V", "V", "V", "H", "H", "H", "H", "V", "V", "V", "V", "V", "V", "N", "N", "N", "N", "N", "Al", "Al", "Al", "Al", "Al", "N", "N", "N", "N", "N", "Al", "Al", "Al", "Al", "Al", "N", "N", "N", "N", "N", "Al", "Al", "Al", "Al", "Al", "N", "N", "N", "N", "N", "Al", "Al", "Al", "Al", "Al", "N", "N", "N", "N", "N", "Al", "Al", "Al", "Al", "Al", "N", "N", "N", "N", "N", "Al", "Al", "Al", "Al", "Al", "N", "N", "N", "N", "N", "Al", "Al", "Al", "Al", "Al", "N", "N", "N", "N", "N", "Al", "Al", "Al", "Al", "Al", "N", "N", "N", "N", "N", "Al", "Al", "Al", "Al", "Al", "H", "V", "V", "V", "V", "V", "H", "H", "H", "H", "H", "V", "V", "V", "V", "V", "V", "H", "V", "V", "V", "H", "H", "H", "V", "V", "V", "V", "V", "V", "H", "H", "H", "V", "V", "V", "V", "V", "V", "H", "H", "H", "V", "V", "V"], "cartesian_positions_angstrom": [[-6.303, 0.043, -14.454], [-3.8, 0.921, -14.223], [-1.136, 1.847, -14.303], [-7.004, -1.614, -14.325], [-3.063, 2.576, -14.259], [-4.467, -0.756, -14.302], [-1.855, 0.147, -14.206], [-5.648, 1.702, -14.29], [-0.439, 3.534, -14.233], [-3.135, 2.365, -12.431], [-5.786, 1.591, -12.44], [-1.527, 0.24, -12.392], [-0.128, 3.499, -12.389], [-1.085, 1.993, -12.316], [-3.911, 0.549, -12.274], [-4.97, 3.204, -12.159], [-2.556, 4.089, -12.193], [-7.493, 2.675, -12.182], [-6.306, -0.17, -12.08], [-1.562, 2.704, -10.341], [-3.083, 0.0, -10.334], [-4.652, 2.694, -10.229], [-7.745, 2.662, -10.154], [-6.209, 0.027, -10.144], [-3.082, 1.798, -9.695], [-0.008, 1.787, -9.679], [-4.636, -0.88, -9.671], [-1.527, 4.479, -9.644], [-6.196, 1.811, -9.612], [-3.096, 1.786, -7.782], [-4.645, -0.894, -7.759], [-1.562, 4.476, -7.756], [-0.011, 1.799, -7.759], [-6.198, 1.798, -7.719], [-6.21, -0.004, -7.178], [-4.644, 2.693, -7.171], [0.001, 0.004, -7.176], [-3.105, 0.002, -7.166], [-1.554, 2.686, -7.166], [-6.21, -0.004, -5.27], [-3.103, 0.004, -5.267], [-4.649, 2.691, -5.268], [-0.003, 0.0, -5.27], [-1.554, 2.69, -5.267], [0.002, 1.793, -4.684], [-4.657, -0.896, -4.683], [-6.21, 1.793, -4.691], [-1.552, 4.484, -4.682], [-3.104, 1.794, -4.677], [0.0, 1.793, -2.781], [-4.659, -0.897, -2.781], [-6.212, 1.793, -2.781], [-1.553, 4.483, -2.781], [-3.106, 1.793, -2.781], [-6.212, 0.0, -2.193], [-3.106, 0.0, -2.193], [-4.659, 2.69, -2.193], [0.0, 0.0, -2.193], [-1.553, 2.69, -2.193], [-6.212, 0.0, -0.294], [-3.106, 0.0, -0.294], [-4.659, 2.69, -0.294], [0.0, 0.0, -0.294], [-1.553, 2.69, -0.294], [0.0, 1.793, 0.294], [-4.659, -0.897, 0.294], [-6.212, 1.793, 0.294], [-1.553, 4.483, 0.294], [-3.106, 1.793, 0.294], [0.0, 1.793, 2.193], [-4.659, -0.897, 2.193], [-6.212, 1.793, 2.193], [-1.553, 4.483, 2.193], [-3.106, 1.793, 2.193], [-6.212, 0.0, 2.781], [-3.106, 0.0, 2.781], [-4.659, 2.69, 2.781], [0.0, 0.0, 2.781], [-1.553, 2.69, 2.781], [-6.211, -0.001, 4.682], [-3.111, 0.001, 4.685], [-4.658, 2.691, 4.686], [-0.001, -0.001, 4.685], [-1.556, 2.689, 4.681], [-0.001, 1.797, 5.264], [-4.661, -0.897, 5.277], [-6.211, 1.791, 5.267], [-1.559, 4.482, 5.264], [-3.107, 1.793, 5.274], [-1.564, 4.482, 7.164], [-0.002, 1.8, 7.164], [-6.21, 1.79, 7.17], [-3.106, 1.793, 7.184], [-4.664, -0.899, 7.19], [-0.007, 0.002, 7.729], [-4.662, 2.683, 7.767], [-1.549, 2.696, 7.763], [-6.222, 0.001, 7.77], [-3.107, -0.001, 7.769], [-0.015, 0.0, 9.606], [-1.538, 2.703, 9.668], [-6.226, 0.007, 9.678], [-4.659, 2.671, 9.681], [-3.114, -0.0, 9.681], [-4.675, -0.914, 10.243], [-3.079, 1.804, 10.253], [-6.253, 1.812, 10.259], [-0.007, 1.759, 10.292], [-1.538, 4.504, 10.279], [-4.692, 0.898, 11.796], [-4.712, 2.657, 12.301], [-6.148, -0.122, 12.32], [-3.147, 0.116, 12.316], [-1.67, 2.807, 12.377], [-7.687, 2.631, 12.441], [-7.74, 0.796, 12.626], [-3.255, 3.706, 12.57], [-1.623, 0.903, 12.983], [-7.268, -1.159, 13.184], [-4.698, 2.61, 14.161], [-3.885, -1.189, 14.276], [-5.276, 0.93, 14.342], [-0.064, 2.808, 14.389], [-2.668, 1.675, 14.379], [-1.272, -0.315, 14.447], [-6.457, -2.088, 14.443], [-1.923, 3.337, 14.361], [-2.035, 3.288, 16.426], [-4.607, 2.399, 16.434], [-7.198, 1.525, 16.481], [-3.925, -1.306, 16.337], [-6.522, -2.174, 16.439], [-1.322, -0.413, 16.487], [-3.236, 0.359, 16.426], [-5.808, -0.5, 16.445], [-0.628, 1.272, 16.479], [-1.407, -0.53, 18.502], [-3.971, -1.43, 18.494], [-6.551, -2.32, 18.498], [-3.273, 0.245, 18.51], [-5.852, -0.646, 18.496], [-0.707, 1.145, 18.511], [-2.585, 1.929, 18.493], [-5.157, 1.031, 18.498], [-0.002, 2.818, 18.51], [-0.765, 1.023, 20.554], [-3.328, 0.136, 20.564], [-5.913, -0.779, 20.546], [-2.651, 1.8, 20.704], [-5.213, 0.902, 20.535], [-0.06, 2.697, 20.53], [-1.959, 3.477, 20.566], [-4.514, 2.577, 20.572], [-7.124, 1.687, 20.536]]}}, {"contact_face": "(11-1)", "contact_strains_percent": [2.1, 1.1], "area_angstrom2": 66.8, "formula": "H35Al72N72V60", "electron_barrier_eV": 2.57, "hole_barrier_eV": 3.04, "interface_energy_J_per_m2": 2.25, "rough_electron_barrier_at_the_opposite_face_eV": 1.66, "k_mesh": [6, 2, 1], "largest_force_eV_per_angstrom": 0.101, "relaxation_settled": true, "thickest_mixed_layer_angstrom": 0.0, "contact_atoms": 95, "contact_atoms_over_3.6_angstrom_from_the_semiconductors": 57, "structure_from_the_learned_potential": {"lattice_angstrom": [[0.0, 5.38, 0.0], [-12.424, 0.0, 0.0], [-5.865, 0.432, 35.95]], "species": ["V", "V", "V", "V", "V", "H", "H", "H", "H", "H", "H", "H", "H", "H", "V", "V", "V", "V", "V", "V", "V", "V", "V", "V", "N", "N", "N", "N", "N", "N", "N", "N", "Al", "Al", "Al", "Al", "Al", "Al", "Al", "Al", "N", "N", "N", "N", "N", "N", "N", "N", "Al", "Al", "Al", "Al", "Al", "Al", "Al", "Al", "N", "N", "N", "N", "N", "N", "N", "N", "Al", "Al", "Al", "Al", "Al", "Al", "Al", "Al", "N", "N", "N", "N", "N", "N", "N", "N", "Al", "Al", "Al", "Al", "Al", "Al", "Al", "Al", "N", "N", "N", "N", "N", "N", "N", "N", "Al", "Al", "Al", "Al", "Al", "Al", "Al", "Al", "N", "N", "N", "N", "N", "N", "N", "N", "Al", "Al", "Al", "Al", "Al", "Al", "Al", "Al", "N", "N", "N", "N", "N", "N", "N", "N", "Al", "Al", "Al", "Al", "Al", "Al", "Al", "Al", "N", "N", "N", "N", "N", "N", "N", "N", "Al", "Al", "Al", "Al", "Al", "Al", "Al", "Al", "N", "N", "N", "N", "N", "N", "N", "N", "Al", "Al", "Al", "Al", "Al", "Al", "Al", "Al", "H", "H", "H", "H", "H", "H", "H", "V", "V", "V", "V", "V", "V", "V", "V", "V", "V", "H", "H", "H", "H", "V", "V", "V", "V", "V", "V", "V", "V", "V", "V", "H", "H", "H", "H", "H", "V", "V", "V", "V", "V", "V", "V", "V", "V", "V", "H", "H", "H", "H", "H", "V", "V", "V", "V", "V", "V", "V", "V", "V", "V", "H", "H", "H", "H", "H", "V", "V", "V", "V", "V"], "cartesian_positions_angstrom": [[-5.086, 4.703, -14.389], [-7.585, 3.597, -14.298], [-0.078, 1.456, -14.292], [-2.581, 0.458, -14.275], [-10.049, 2.444, -14.293], [-9.164, 1.052, -13.729], [-4.25, 3.308, -13.767], [-7.11, 2.101, -13.361], [-1.848, 4.401, -13.479], [-11.97, 0.102, -13.267], [-5.402, 1.416, -12.626], [-2.881, 2.581, -12.625], [-10.348, 4.64, -12.537], [-0.311, 3.757, -12.47], [-11.139, 3.044, -12.277], [-3.768, 1.051, -12.225], [-1.255, 2.257, -12.176], [-8.55, 1.576, -12.188], [-3.824, 4.013, -12.197], [-8.669, 4.27, -12.143], [-6.303, 5.275, -12.12], [-1.171, 5.364, -12.071], [-6.217, 2.93, -12.064], [-11.053, 0.789, -11.824], [-3.053, 5.332, -10.454], [-7.788, 2.736, -10.441], [-4.662, 2.694, -10.429], [-9.33, 0.064, -10.397], [-12.42, 5.363, -10.26], [-10.897, 2.627, -10.228], [-1.539, 2.655, -10.186], [-6.205, 0.038, -10.139], [-3.095, 1.778, -9.697], [-4.65, 4.491, -9.701], [-10.882, 4.434, -9.668], [-7.763, 4.528, -9.67], [-6.208, 1.818, -9.656], [-9.317, 1.827, -9.644], [-1.537, 4.424, -9.623], [-0.025, 1.767, -9.596], [-3.128, 1.773, -7.821], [-4.639, 4.478, -7.823], [-10.858, 4.478, -7.801], [-7.781, 4.481, -7.806], [-6.217, 1.829, -7.799], [-9.3, 1.795, -7.79], [-1.56, 4.481, -7.772], [-12.422, 1.779, -7.735], [-6.207, 0.007, -7.202], [-4.655, 2.696, -7.169], [-1.566, 2.674, -7.164], [-3.111, 5.376, -7.158], [-9.318, 0.0, -7.159], [-10.868, 2.686, -7.155], [-12.421, 5.367, -7.149], [-7.764, 2.702, -7.149], [-9.317, 0.002, -5.285], [-10.866, 2.69, -5.28], [-6.21, 5.381, -5.313], [-7.764, 2.694, -5.28], [-3.11, 5.38, -5.285], [-4.658, 2.692, -5.293], [0.002, -0.011, -5.276], [-1.562, 2.684, -5.286], [-10.869, 4.481, -4.662], [-0.002, 1.79, -4.671], [-7.761, 4.488, -4.669], [-9.316, 1.794, -4.663], [-4.662, 4.484, -4.67], [-6.21, 1.792, -4.672], [-1.556, 4.478, -4.667], [-3.11, 1.792, -4.664], [-10.871, 4.483, -2.781], [0.0, 1.793, -2.781], [-7.765, 4.483, -2.781], [-9.318, 1.793, -2.781], [-4.659, 4.483, -2.781], [-6.212, 1.793, -2.781], [-1.553, 4.483, -2.781], [-3.106, 1.793, -2.781], [-9.318, 0.0, -2.193], [-10.871, 2.69, -2.193], [-6.212, 5.38, -2.193], [-7.765, 2.69, -2.193], [-3.106, 5.38, -2.193], [-4.659, 2.69, -2.193], [0.0, 0.0, -2.193], [-1.553, 2.69, -2.193], [-9.318, 0.0, -0.294], [-10.871, 2.69, -0.294], [-6.212, 5.38, -0.294], [-7.765, 2.69, -0.294], [-3.106, 5.38, -0.294], [-4.659, 2.69, -0.294], [0.0, 0.0, -0.294], [-1.553, 2.69, -0.294], [-10.871, 4.483, 0.294], [0.0, 1.793, 0.294], [-7.765, 4.483, 0.294], [-9.318, 1.793, 0.294], [-4.659, 4.483, 0.294], [-6.212, 1.793, 0.294], [-1.553, 4.483, 0.294], [-3.106, 1.793, 0.294], [-10.871, 4.483, 2.193], [0.0, 1.793, 2.193], [-7.765, 4.483, 2.193], [-9.318, 1.793, 2.193], [-4.659, 4.483, 2.193], [-6.212, 1.793, 2.193], [-1.553, 4.483, 2.193], [-3.106, 1.793, 2.193], [-9.318, 0.0, 2.781], [-10.871, 2.69, 2.781], [-6.212, 5.38, 2.781], [-7.765, 2.69, 2.781], [-3.106, 5.38, 2.781], [-4.659, 2.69, 2.781], [0.0, 0.0, 2.781], [-1.553, 2.69, 2.781], [-9.32, 0.0, 4.69], [-10.872, 2.693, 4.689], [-6.214, 5.38, 4.688], [-7.765, 2.689, 4.69], [-3.106, 5.383, 4.682], [-4.659, 2.688, 4.69], [0.002, 0.002, 4.695], [-1.552, 2.692, 4.689], [-10.87, 4.482, 5.272], [0.001, 1.798, 5.267], [-7.767, 4.484, 5.262], [-9.321, 1.794, 5.261], [-4.656, 4.485, 5.254], [-6.212, 1.793, 5.264], [-1.558, 4.487, 5.26], [-3.103, 1.792, 5.263], [-4.653, 4.483, 7.159], [-1.565, 4.494, 7.168], [-9.321, 1.794, 7.173], [-7.766, 4.484, 7.175], [-3.1, 1.789, 7.178], [-6.213, 1.791, 7.184], [-12.422, 1.802, 7.184], [-10.868, 4.48, 7.2], [-0.013, 5.383, 7.733], [-4.651, 2.696, 7.722], [-7.773, 2.691, 7.733], [-6.202, 5.366, 7.729], [-9.311, 0.009, 7.748], [-1.554, 2.708, 7.74], [-10.865, 2.682, 7.759], [-3.116, 5.378, 7.752], [-0.016, 0.008, 9.644], [-4.652, 2.683, 9.635], [-7.766, 2.689, 9.656], [-6.197, 5.358, 9.652], [-1.558, 2.728, 9.658], [-9.309, 0.007, 9.682], [-3.14, 0.004, 9.693], [-10.863, 2.686, 9.716], [-6.208, 1.783, 10.148], [-10.885, 4.499, 10.2], [-0.027, 1.799, 10.236], [-7.748, 4.48, 10.243], [-3.098, 1.8, 10.226], [-1.582, 4.534, 10.334], [-4.659, 4.434, 10.355], [-9.298, 1.797, 10.367], [-11.824, 0.687, 12.003], [-11.811, 3.639, 12.011], [-4.341, 1.476, 11.992], [-6.84, 2.955, 12.087], [-6.861, 0.455, 12.083], [-9.449, 4.518, 12.155], [-1.932, 2.418, 12.153], [-10.978, 2.045, 12.777], [-3.406, 0.034, 12.79], [-8.509, 3.149, 12.952], [-1.035, 1.019, 12.892], [-5.997, 4.32, 12.906], [-8.522, 0.569, 12.937], [-3.499, 2.788, 12.953], [-1.006, 3.77, 12.983], [-5.963, 1.694, 13.036], [-10.988, 4.811, 13.098], [-5.029, 0.263, 13.515], [-7.625, 4.535, 13.594], [-10.57, 3.144, 14.084], [-0.702, 1.679, 14.468], [-2.297, 4.615, 14.946], [-9.722, 1.414, 14.986], [-4.761, 3.536, 15.028], [-7.277, 2.445, 15.093], [-12.238, 0.26, 15.1], [-4.773, 0.955, 15.131], [-2.343, 1.967, 15.081], [-7.27, 5.238, 15.182], [-9.696, 4.194, 15.22], [-12.231, 3.074, 15.103], [-6.373, 3.807, 15.766], [-3.893, 4.9, 15.68], [-9.368, 2.145, 16.541], [-11.344, 1.645, 15.713], [-1.934, -0.064, 16.512], [-3.561, 2.723, 17.198], [-1.066, 3.837, 17.156], [-6.038, 1.698, 17.234], [-8.488, 0.669, 17.19], [-11.019, 4.906, 17.238], [-3.57, 0.162, 17.299], [-1.056, 1.25, 17.274], [-6.043, 4.508, 17.345], [-8.481, 3.45, 17.309], [-11.02, 2.316, 17.313], [-5.165, 3.066, 17.93], [-2.704, 4.073, 17.92], [-8.12, 1.349, 18.765], [-10.138, 0.865, 17.95], [-0.685, 4.547, 18.711], [-2.317, 1.942, 19.373], [-12.233, 3.084, 19.358], [-4.771, 0.902, 19.449], [-7.261, -0.112, 19.44], [-9.769, 4.15, 19.364], [-2.316, 4.772, 19.492], [-12.216, 0.495, 19.43], [-4.805, 3.754, 19.52], [-7.253, 2.72, 19.458], [-9.765, 1.572, 19.511], [-3.931, 2.321, 20.047], [-1.475, 3.303, 20.115], [-6.393, 1.3, 20.072], [-8.942, 0.086, 20.194], [-11.845, 3.75, 20.928], [-1.029, 1.155, 21.522], [-11.014, 2.294, 21.574], [-3.543, 0.092, 21.648], [-6.009, 4.494, 21.627], [-8.472, 3.434, 21.543]]}, "structure_relaxed_in_r2scan": {"lattice_angstrom": [[0.0, 5.38, 0.0], [-12.424, 0.0, 0.0], [-5.844, 0.538, 35.892]], "species": ["V", "V", "V", "V", "V", "H", "H", "H", "H", "H", "H", "H", "H", "H", "V", "V", "V", "V", "V", "V", "V", "V", "V", "V", "N", "N", "N", "N", "N", "N", "N", "N", "Al", "Al", "Al", "Al", "Al", "Al", "Al", "Al", "N", "N", "N", "N", "N", "N", "N", "N", "Al", "Al", "Al", "Al", "Al", "Al", "Al", "Al", "N", "N", "N", "N", "N", "N", "N", "N", "Al", "Al", "Al", "Al", "Al", "Al", "Al", "Al", "N", "N", "N", "N", "N", "N", "N", "N", "Al", "Al", "Al", "Al", "Al", "Al", "Al", "Al", "N", "N", "N", "N", "N", "N", "N", "N", "Al", "Al", "Al", "Al", "Al", "Al", "Al", "Al", "N", "N", "N", "N", "N", "N", "N", "N", "Al", "Al", "Al", "Al", "Al", "Al", "Al", "Al", "N", "N", "N", "N", "N", "N", "N", "N", "Al", "Al", "Al", "Al", "Al", "Al", "Al", "Al", "N", "N", "N", "N", "N", "N", "N", "N", "Al", "Al", "Al", "Al", "Al", "Al", "Al", "Al", "N", "N", "N", "N", "N", "N", "N", "N", "Al", "Al", "Al", "Al", "Al", "Al", "Al", "Al", "H", "H", "H", "H", "H", "H", "H", "V", "V", "V", "V", "V", "V", "V", "V", "V", "V", "H", "H", "H", "H", "V", "V", "V", "V", "V", "V", "V", "V", "V", "V", "H", "H", "H", "H", "H", "V", "V", "V", "V", "V", "V", "V", "V", "V", "V", "H", "H", "H", "H", "H", "V", "V", "V", "V", "V", "V", "V", "V", "V", "V", "H", "H", "H", "H", "H", "V", "V", "V", "V", "V"], "cartesian_positions_angstrom": [[-5.036, 4.736, -14.324], [-7.526, 3.635, -14.258], [-0.044, 1.482, -14.26], [-2.55, 0.46, -14.246], [-10.019, 2.469, -14.239], [-9.131, 1.052, -13.716], [-4.2, 3.332, -13.756], [-7.241, 2.156, -13.263], [-1.76, 4.424, -13.482], [-12.116, 0.127, -13.17], [-5.428, 1.454, -12.669], [-2.886, 2.59, -12.571], [-10.406, 4.656, -12.583], [-0.325, 3.8, -12.417], [-11.18, 3.046, -12.23], [-3.787, 1.077, -12.208], [-1.248, 2.27, -12.154], [-8.571, 1.608, -12.165], [-3.834, 4.028, -12.175], [-8.686, 4.351, -12.182], [-6.284, 5.318, -12.106], [-1.205, 5.424, -12.013], [-6.215, 2.967, -12.06], [-11.092, 0.794, -11.826], [-3.038, 5.338, -10.432], [-7.785, 2.707, -10.378], [-4.665, 2.698, -10.393], [-9.34, 0.071, -10.377], [-12.425, 5.374, -10.215], [-10.885, 2.641, -10.19], [-1.544, 2.671, -10.122], [-6.213, 0.037, -10.08], [-3.098, 1.791, -9.697], [-4.652, 4.501, -9.707], [-10.872, 4.452, -9.67], [-7.766, 4.517, -9.694], [-6.214, 1.815, -9.661], [-9.309, 1.827, -9.626], [-1.534, 4.433, -9.607], [-0.023, 1.787, -9.6], [-3.127, 1.773, -7.789], [-4.632, 4.475, -7.794], [-10.861, 4.484, -7.772], [-7.786, 4.48, -7.785], [-6.216, 1.834, -7.767], [-9.306, 1.791, -7.751], [-1.561, 4.489, -7.733], [-12.419, 1.783, -7.708], [-6.208, 0.007, -7.231], [-4.654, 2.695, -7.173], [-1.565, 2.676, -7.175], [-3.113, 5.379, -7.155], [-9.317, -0.003, -7.161], [-10.868, 2.69, -7.16], [-12.419, 5.373, -7.153], [-7.765, 2.704, -7.157], [-9.316, 0.002, -5.27], [-10.865, 2.692, -5.266], [-6.211, 5.381, -5.308], [-7.764, 2.695, -5.269], [-3.112, 5.382, -5.265], [-4.659, 2.692, -5.277], [0.004, -0.01, -5.26], [-1.561, 2.687, -5.273], [-10.867, 4.481, -4.67], [-0.002, 1.791, -4.683], [-7.759, 4.489, -4.68], [-9.315, 1.795, -4.673], [-4.666, 4.484, -4.682], [-6.211, 1.79, -4.685], [-1.556, 4.481, -4.677], [-3.109, 1.795, -4.673], [-10.871, 4.483, -2.781], [0.0, 1.793, -2.781], [-7.765, 4.483, -2.781], [-9.318, 1.793, -2.781], [-4.659, 4.483, -2.781], [-6.212, 1.793, -2.781], [-1.553, 4.483, -2.781], [-3.106, 1.793, -2.781], [-9.318, 0.0, -2.193], [-10.871, 2.69, -2.193], [-6.212, 5.38, -2.193], [-7.765, 2.69, -2.193], [-3.106, 5.38, -2.193], [-4.659, 2.69, -2.193], [0.0, 0.0, -2.193], [-1.553, 2.69, -2.193], [-9.318, 0.0, -0.294], [-10.871, 2.69, -0.294], [-6.212, 5.38, -0.294], [-7.765, 2.69, -0.294], [-3.106, 5.38, -0.294], [-4.659, 2.69, -0.294], [0.0, 0.0, -0.294], [-1.553, 2.69, -0.294], [-10.871, 4.483, 0.294], [0.0, 1.793, 0.294], [-7.765, 4.483, 0.294], [-9.318, 1.793, 0.294], [-4.659, 4.483, 0.294], [-6.212, 1.793, 0.294], [-1.553, 4.483, 0.294], [-3.106, 1.793, 0.294], [-10.871, 4.483, 2.193], [0.0, 1.793, 2.193], [-7.765, 4.483, 2.193], [-9.318, 1.793, 2.193], [-4.659, 4.483, 2.193], [-6.212, 1.793, 2.193], [-1.553, 4.483, 2.193], [-3.106, 1.793, 2.193], [-9.318, 0.0, 2.781], [-10.871, 2.69, 2.781], [-6.212, 5.38, 2.781], [-7.765, 2.69, 2.781], [-3.106, 5.38, 2.781], [-4.659, 2.69, 2.781], [0.0, 0.0, 2.781], [-1.553, 2.69, 2.781], [-9.32, -0.003, 4.68], [-10.871, 2.69, 4.679], [-6.214, 5.378, 4.676], [-7.766, 2.689, 4.68], [-3.109, 5.378, 4.674], [-4.661, 2.686, 4.677], [0.002, 0.002, 4.681], [-1.554, 2.691, 4.676], [-10.872, 4.481, 5.28], [-0.002, 1.796, 5.274], [-7.767, 4.482, 5.274], [-9.32, 1.791, 5.272], [-4.661, 4.48, 5.266], [-6.214, 1.79, 5.275], [-1.556, 4.486, 5.267], [-3.105, 1.792, 5.269], [-4.661, 4.475, 7.158], [-1.563, 4.491, 7.159], [-9.324, 1.789, 7.168], [-7.768, 4.478, 7.172], [-3.102, 1.792, 7.164], [-6.218, 1.785, 7.177], [-12.425, 1.801, 7.174], [-10.875, 4.478, 7.185], [-0.015, 5.382, 7.762], [-4.656, 2.684, 7.755], [-7.776, 2.683, 7.764], [-6.206, 5.363, 7.764], [-9.318, 0.002, 7.77], [-1.556, 2.706, 7.762], [-10.868, 2.682, 7.779], [-3.118, 5.378, 7.758], [-0.023, 0.005, 9.651], [-4.655, 2.667, 9.649], [-7.772, 2.672, 9.666], [-6.206, 5.347, 9.667], [-1.56, 2.728, 9.662], [-9.316, -0.002, 9.673], [-3.142, 0.006, 9.656], [-10.872, 2.684, 9.695], [-6.21, 1.772, 10.242], [-10.891, 4.491, 10.266], [-0.025, 1.804, 10.257], [-7.764, 4.466, 10.261], [-3.091, 1.784, 10.258], [-1.605, 4.541, 10.35], [-4.646, 4.434, 10.338], [-9.319, 1.784, 10.363], [-11.82, 0.686, 11.987], [-11.808, 3.654, 11.975], [-4.413, 1.431, 11.989], [-6.799, 2.894, 12.017], [-6.855, 0.432, 12.06], [-9.435, 4.513, 12.09], [-1.923, 2.423, 12.154], [-11.017, 2.038, 12.808], [-3.425, -0.021, 12.816], [-8.49, 3.107, 12.906], [-1.039, 0.996, 12.87], [-6.0, 4.249, 12.892], [-8.515, 0.526, 12.906], [-3.531, 2.722, 12.927], [-1.022, 3.744, 12.972], [-6.002, 1.657, 13.038], [-10.981, 4.819, 13.051], [-5.051, 0.203, 13.538], [-7.636, 4.479, 13.604], [-10.15, 3.274, 13.701], [-0.678, 1.705, 14.419], [-2.298, 4.571, 14.924], [-9.727, 1.34, 14.954], [-4.781, 3.508, 14.999], [-7.27, 2.425, 15.042], [-12.233, 0.24, 15.03], [-4.746, 0.921, 15.146], [-2.328, 1.969, 15.065], [-7.238, 5.233, 15.165], [-9.688, 4.148, 15.174], [-12.205, 3.063, 15.101], [-6.397, 3.737, 15.836], [-3.898, 4.806, 15.785], [-9.279, 2.205, 16.427], [-11.355, 1.571, 15.777], [-1.851, 0.008, 16.435], [-3.52, 2.761, 17.181], [-1.025, 3.851, 17.134], [-6.003, 1.732, 17.207], [-8.465, 0.676, 17.169], [-10.979, 4.924, 17.183], [-3.498, 0.222, 17.302], [-0.987, 1.31, 17.27], [-5.982, 4.565, 17.328], [-8.426, 3.495, 17.296], [-10.949, 2.377, 17.282], [-5.129, 3.088, 17.949], [-2.657, 4.091, 17.967], [-8.002, 1.486, 18.656], [-10.13, 0.865, 18.0], [-0.571, 4.683, 18.617], [-2.234, 2.033, 19.355], [-12.167, 3.165, 19.335], [-4.704, 0.991, 19.414], [-7.198, -0.027, 19.405], [-9.71, 4.245, 19.346], [-2.221, 4.882, 19.488], [-12.128, 0.617, 19.43], [-4.726, 3.843, 19.499], [-7.176, 2.82, 19.461], [-9.67, 1.694, 19.486], [-3.846, 2.397, 20.049], [-1.4, 3.378, 20.136], [-6.332, 1.36, 20.072], [-8.866, 0.181, 20.169], [-11.753, 3.921, 20.859], [-0.938, 1.308, 21.514], [-10.914, 2.447, 21.508], [-3.474, 0.217, 21.587], [-5.942, 4.613, 21.598], [-8.397, 3.558, 21.524]]}}, {"contact_face": "(001)", "contact_strains_percent": [2.1, 0.9], "area_angstrom2": 66.8, "formula": "H31Al72N72V60", "electron_barrier_eV": 1.92, "hole_barrier_eV": 3.69, "interface_energy_J_per_m2": 2.26, "rough_electron_barrier_at_the_opposite_face_eV": 1.72, "k_mesh": [6, 2, 1], "largest_force_eV_per_angstrom": 0.046, "relaxation_settled": true, "thickest_mixed_layer_angstrom": 0.0, "contact_atoms": 91, "contact_atoms_over_3.6_angstrom_from_the_semiconductors": 60, "structure_from_the_learned_potential": {"lattice_angstrom": [[0.0, 5.38, 0.0], [-12.424, 0.0, 0.0], [2.13, -0.263, 35.897]], "species": ["H", "H", "H", "H", "H", "H", "H", "H", "H", "V", "V", "V", "V", "V", "V", "V", "V", "V", "V", "H", "H", "V", "V", "V", "V", "V", "V", "V", "V", "V", "V", "N", "N", "N", "N", "N", "N", "N", "N", "Al", "Al", "Al", "Al", "Al", "Al", "Al", "Al", "N", "N", "N", "N", "N", "N", "N", "N", "Al", "Al", "Al", "Al", "Al", "Al", "Al", "Al", "N", "N", "N", "N", "N", "N", "N", "N", "Al", "Al", "Al", "Al", "Al", "Al", "Al", "Al", "N", "N", "N", "N", "N", "N", "N", "N", "Al", "Al", "Al", "Al", "Al", "Al", "Al", "Al", "N", "N", "N", "N", "N", "N", "N", "N", "Al", "Al", "Al", "Al", "Al", "Al", "Al", "Al", "N", "N", "N", "N", "N", "N", "N", "N", "Al", "Al", "Al", "Al", "Al", "Al", "Al", "Al", "N", "N", "N", "N", "N", "N", "N", "N", "Al", "Al", "Al", "Al", "Al", "Al", "Al", "Al", "N", "N", "N", "N", "N", "N", "N", "N", "Al", "Al", "Al", "Al", "Al", "Al", "Al", "Al", "N", "N", "N", "N", "N", "N", "N", "N", "Al", "Al", "Al", "Al", "Al", "Al", "Al", "Al", "H", "H", "H", "H", "H", "H", "H", "H", "H", "H", "V", "V", "V", "V", "V", "V", "V", "V", "V", "V", "V", "V", "V", "V", "V", "V", "V", "V", "V", "V", "H", "H", "H", "H", "H", "H", "H", "H", "H", "H", "V", "V", "V", "V", "V", "V", "V", "V", "V", "V", "V", "V", "V", "V", "V", "V", "V", "V", "V", "V"], "cartesian_positions_angstrom": [[-5.254, 4.122, -16.888], [-10.27, 0.885, -16.874], [-2.832, 0.316, -16.877], [-0.36, 1.941, -16.872], [-0.358, 4.618, -16.876], [-5.243, 1.408, -16.878], [-7.761, 2.51, -16.899], [-10.272, 3.593, -16.873], [-7.753, 5.21, -16.9], [-4.92, 0.835, -14.19], [-2.494, 2.419, -14.158], [-4.947, 3.519, -14.185], [-9.787, 3.096, -14.185], [-7.389, 1.951, -14.197], [-7.406, 4.645, -14.2], [-0.069, 1.324, -14.167], [-9.87, 0.39, -14.175], [-2.472, 5.099, -14.117], [-0.004, 4.159, -14.142], [-11.446, 2.691, -13.97], [-12.167, 3.824, -12.39], [-3.874, 1.48, -12.182], [-8.626, 3.878, -12.176], [-1.386, 3.108, -12.162], [-11.07, 2.318, -12.169], [-6.206, 2.78, -12.131], [-8.545, 1.156, -12.138], [-3.718, 4.192, -12.116], [-6.196, 0.02, -12.093], [-11.106, 5.29, -12.088], [-1.344, 0.586, -11.99], [-7.771, 2.647, -10.444], [-4.642, 2.742, -10.431], [-9.364, 5.337, -10.432], [-3.072, 0.048, -10.408], [-12.411, -0.002, -10.295], [-1.524, 2.677, -10.196], [-10.88, 2.668, -10.197], [-6.213, 0.003, -10.144], [-7.78, 4.464, -9.704], [-9.346, 1.768, -9.677], [-3.094, 1.831, -9.666], [-6.206, 1.799, -9.666], [-4.648, 4.517, -9.653], [-1.529, 4.477, -9.642], [-10.888, 4.435, -9.613], [-12.406, 1.774, -9.619], [-7.785, 4.466, -7.827], [-9.303, 1.774, -7.812], [-3.121, 1.795, -7.804], [-6.208, 1.818, -7.807], [-4.64, 4.482, -7.798], [-1.559, 4.494, -7.786], [-10.867, 4.481, -7.767], [0.0, 1.782, -7.752], [-6.219, -0.0, -7.2], [-1.556, 2.69, -7.165], [-7.768, 2.688, -7.167], [-10.865, 2.676, -7.158], [-4.658, 2.696, -7.156], [-9.314, 5.371, -7.156], [-3.105, 0.009, -7.154], [-0.001, -0.003, -7.141], [-9.313, -0.001, -5.284], [-10.864, 2.684, -5.284], [-6.215, 5.379, -5.312], [-7.764, 2.689, -5.291], [-3.109, 5.383, -5.283], [-4.662, 2.691, -5.285], [-0.001, -0.007, -5.272], [-1.558, 2.69, -5.287], [-10.868, 4.479, -4.664], [-0.001, 1.791, -4.668], [-7.762, 4.482, -4.668], [-9.315, 1.791, -4.663], [-4.663, 4.486, -4.669], [-6.213, 1.79, -4.67], [-1.556, 4.481, -4.663], [-3.108, 1.796, -4.663], [-10.871, 4.483, -2.781], [0.0, 1.793, -2.781], [-7.765, 4.483, -2.781], [-9.318, 1.793, -2.781], [-4.659, 4.483, -2.781], [-6.212, 1.793, -2.781], [-1.553, 4.483, -2.781], [-3.106, 1.793, -2.781], [-9.318, 0.0, -2.193], [-10.871, 2.69, -2.193], [-6.212, 5.38, -2.193], [-7.765, 2.69, -2.193], [-3.106, 5.38, -2.193], [-4.659, 2.69, -2.193], [0.0, 0.0, -2.193], [-1.553, 2.69, -2.193], [-9.318, 0.0, -0.294], [-10.871, 2.69, -0.294], [-6.212, 5.38, -0.294], [-7.765, 2.69, -0.294], [-3.106, 5.38, -0.294], [-4.659, 2.69, -0.294], [0.0, 0.0, -0.294], [-1.553, 2.69, -0.294], [-10.871, 4.483, 0.294], [0.0, 1.793, 0.294], [-7.765, 4.483, 0.294], [-9.318, 1.793, 0.294], [-4.659, 4.483, 0.294], [-6.212, 1.793, 0.294], [-1.553, 4.483, 0.294], [-3.106, 1.793, 0.294], [-10.871, 4.483, 2.193], [0.0, 1.793, 2.193], [-7.765, 4.483, 2.193], [-9.318, 1.793, 2.193], [-4.659, 4.483, 2.193], [-6.212, 1.793, 2.193], [-1.553, 4.483, 2.193], [-3.106, 1.793, 2.193], [-9.318, 0.0, 2.781], [-10.871, 2.69, 2.781], [-6.212, 5.38, 2.781], [-7.765, 2.69, 2.781], [-3.106, 5.38, 2.781], [-4.659, 2.69, 2.781], [0.0, 0.0, 2.781], [-1.553, 2.69, 2.781], [-9.319, 0.001, 4.696], [-10.87, 2.689, 4.694], [-6.212, 5.38, 4.692], [-7.767, 2.69, 4.692], [-3.104, 5.38, 4.694], [-4.66, 2.689, 4.694], [0.0, -0.001, 4.692], [-1.552, 2.691, 4.692], [-10.872, 4.482, 5.261], [0.001, 1.792, 5.258], [-7.765, 4.483, 5.255], [-9.318, 1.794, 5.263], [-4.659, 4.484, 5.255], [-6.216, 1.793, 5.256], [-1.55, 4.483, 5.26], [-3.104, 1.795, 5.255], [-12.422, 1.79, 7.176], [-7.763, 4.481, 7.172], [-3.106, 1.798, 7.175], [-4.656, 4.488, 7.176], [-6.217, 1.792, 7.178], [-10.873, 4.483, 7.182], [-1.55, 4.48, 7.185], [-9.317, 1.798, 7.19], [-4.664, 2.692, 7.715], [-3.102, 0.007, 7.717], [-9.315, 5.375, 7.724], [-6.214, 5.377, 7.725], [-1.547, 2.683, 7.731], [-10.878, 2.691, 7.737], [-12.423, 0.003, 7.739], [-7.762, 2.698, 7.734], [-4.679, 2.693, 9.641], [-9.312, 5.371, 9.645], [-3.097, 0.018, 9.657], [-6.207, 5.37, 9.658], [-1.547, 2.675, 9.667], [-10.879, 2.689, 9.674], [-0.004, 5.374, 9.678], [-7.758, 2.701, 9.688], [-9.314, 1.788, 10.172], [-1.558, 4.467, 10.193], [-4.641, 4.485, 10.2], [-3.124, 1.82, 10.218], [-6.22, 1.777, 10.226], [-10.87, 4.493, 10.252], [-7.763, 4.496, 10.29], [-12.42, 1.775, 10.317], [-11.276, 0.109, 11.975], [-3.819, 2.26, 11.956], [-4.17, 4.913, 11.969], [-9.075, 1.811, 12.006], [-6.441, 3.418, 12.056], [-1.535, 4.093, 12.035], [-6.484, 0.929, 12.06], [-9.004, 4.511, 12.065], [-1.558, 1.327, 12.094], [-11.491, 3.028, 12.174], [-0.623, 0.044, 12.999], [-5.662, 4.828, 13.006], [-8.123, 3.251, 13.002], [-8.114, 0.531, 13.024], [-10.642, 1.62, 13.021], [-0.638, 2.691, 13.04], [-3.165, 3.74, 13.029], [-5.609, 2.156, 13.072], [-3.133, 1.067, 13.086], [-10.578, 4.314, 13.112], [-1.862, 4.529, 15.063], [-6.843, 1.311, 15.056], [-6.847, 4.004, 15.069], [-9.321, 2.395, 15.07], [-11.813, 0.784, 15.09], [-1.858, 1.836, 15.086], [-4.351, 0.218, 15.072], [-4.343, 2.921, 15.076], [-9.318, 5.088, 15.087], [-11.817, 3.464, 15.098], [-8.622, 1.285, 16.268], [-6.102, 0.23, 16.257], [-3.575, 4.529, 16.26], [-1.132, 0.749, 16.297], [-11.116, 5.087, 16.332], [-8.553, 3.987, 16.247], [-6.07, 2.959, 16.279], [-3.594, 1.866, 16.297], [-1.133, 3.452, 16.293], [-11.059, 2.362, 16.269], [-10.32, 3.891, 17.371], [-7.837, 2.831, 17.374], [-5.343, 1.754, 17.348], [-2.832, 3.356, 17.366], [-0.381, 2.291, 17.432], [-10.316, 1.213, 17.381], [-7.835, 0.144, 17.368], [-5.344, 4.447, 17.348], [-2.843, 0.666, 17.353], [-0.368, 4.947, 17.385], [-9.05, 1.973, 19.648], [-6.538, 0.901, 19.641], [-4.041, 5.194, 19.64], [-1.526, 1.459, 19.637], [-11.54, 0.332, 19.681], [-9.059, 4.67, 19.667], [-6.534, 3.6, 19.633], [-4.036, 2.508, 19.626], [-1.517, 4.03, 19.648], [-11.576, 3.028, 19.652]]}, "structure_relaxed_in_r2scan": {"lattice_angstrom": [[0.0, 5.38, 0.0], [-12.424, 0.0, 0.0], [1.871, -0.034, 35.752]], "species": ["H", "H", "H", "H", "H", "H", "H", "H", "H", "V", "V", "V", "V", "V", "V", "V", "V", "V", "V", "H", "H", "V", "V", "V", "V", "V", "V", "V", "V", "V", "V", "N", "N", "N", "N", "N", "N", "N", "N", "Al", "Al", "Al", "Al", "Al", "Al", "Al", "Al", "N", "N", "N", "N", "N", "N", "N", "N", "Al", "Al", "Al", "Al", "Al", "Al", "Al", "Al", "N", "N", "N", "N", "N", "N", "N", "N", "Al", "Al", "Al", "Al", "Al", "Al", "Al", "Al", "N", "N", "N", "N", "N", "N", "N", "N", "Al", "Al", "Al", "Al", "Al", "Al", "Al", "Al", "N", "N", "N", "N", "N", "N", "N", "N", "Al", "Al", "Al", "Al", "Al", "Al", "Al", "Al", "N", "N", "N", "N", "N", "N", "N", "N", "Al", "Al", "Al", "Al", "Al", "Al", "Al", "Al", "N", "N", "N", "N", "N", "N", "N", "N", "Al", "Al", "Al", "Al", "Al", "Al", "Al", "Al", "N", "N", "N", "N", "N", "N", "N", "N", "Al", "Al", "Al", "Al", "Al", "Al", "Al", "Al", "N", "N", "N", "N", "N", "N", "N", "N", "Al", "Al", "Al", "Al", "Al", "Al", "Al", "Al", "H", "H", "H", "H", "H", "H", "H", "H", "H", "H", "V", "V", "V", "V", "V", "V", "V", "V", "V", "V", "V", "V", "V", "V", "V", "V", "V", "V", "V", "V", "H", "H", "H", "H", "H", "H", "H", "H", "H", "H", "V", "V", "V", "V", "V", "V", "V", "V", "V", "V", "V", "V", "V", "V", "V", "V", "V", "V", "V", "V"], "cartesian_positions_angstrom": [[-5.254, 4.144, -16.911], [-10.262, 0.931, -16.893], [-2.801, 0.377, -16.899], [-0.325, 1.986, -16.882], [-0.325, 4.664, -16.864], [-5.235, 1.425, -16.896], [-7.747, 2.531, -16.91], [-10.256, 3.628, -16.897], [-7.744, 5.233, -16.921], [-4.92, 0.877, -14.148], [-2.493, 2.467, -14.109], [-4.949, 3.576, -14.168], [-9.764, 3.125, -14.124], [-7.362, 1.964, -14.151], [-7.381, 4.662, -14.151], [-0.056, 1.371, -14.101], [-9.846, 0.416, -14.14], [-2.459, 5.152, -14.092], [-0.004, 4.202, -14.081], [-11.418, 2.722, -13.914], [-12.135, 3.908, -12.326], [-3.879, 1.583, -12.18], [-8.542, 3.906, -12.178], [-1.336, 3.096, -12.188], [-11.065, 2.355, -12.119], [-6.184, 2.816, -12.13], [-8.518, 1.176, -12.119], [-3.747, 4.364, -12.158], [-6.149, 0.031, -12.015], [-11.023, 5.396, -12.047], [-1.335, 0.647, -11.948], [-7.78, 2.651, -10.402], [-4.641, 2.72, -10.365], [-9.368, 5.329, -10.386], [-3.075, 0.06, -10.372], [-12.409, 0.013, -10.26], [-1.527, 2.679, -10.169], [-10.887, 2.675, -10.13], [-6.219, 0.008, -10.062], [-7.788, 4.461, -9.698], [-9.346, 1.769, -9.68], [-3.098, 1.833, -9.654], [-6.206, 1.811, -9.667], [-4.641, 4.506, -9.667], [-1.535, 4.481, -9.664], [-10.894, 4.444, -9.608], [-12.417, 1.783, -9.607], [-7.791, 4.464, -7.785], [-9.302, 1.771, -7.774], [-3.119, 1.794, -7.761], [-6.212, 1.823, -7.769], [-4.634, 4.48, -7.769], [-1.559, 4.494, -7.762], [-10.872, 4.485, -7.73], [-0.004, 1.783, -7.71], [-6.217, 0.0, -7.228], [-1.558, 2.694, -7.172], [-7.77, 2.687, -7.168], [-10.863, 2.676, -7.172], [-4.66, 2.697, -7.162], [-9.315, 5.372, -7.158], [-3.104, 0.006, -7.16], [-0.006, -0.003, -7.148], [-9.315, -0.001, -5.265], [-10.864, 2.686, -5.27], [-6.215, 5.379, -5.302], [-7.766, 2.688, -5.271], [-3.107, 5.383, -5.266], [-4.661, 2.692, -5.268], [-0.003, -0.007, -5.256], [-1.558, 2.692, -5.27], [-10.869, 4.478, -4.678], [-0.001, 1.793, -4.684], [-7.76, 4.483, -4.684], [-9.317, 1.792, -4.676], [-4.665, 4.487, -4.685], [-6.213, 1.788, -4.687], [-1.557, 4.482, -4.674], [-3.108, 1.796, -4.677], [-10.871, 4.483, -2.781], [0.0, 1.793, -2.781], [-7.765, 4.483, -2.781], [-9.318, 1.793, -2.781], [-4.659, 4.483, -2.781], [-6.212, 1.793, -2.781], [-1.553, 4.483, -2.781], [-3.106, 1.793, -2.781], [-9.318, 0.0, -2.193], [-10.871, 2.69, -2.193], [-6.212, 5.38, -2.193], [-7.765, 2.69, -2.193], [-3.106, 5.38, -2.193], [-4.659, 2.69, -2.193], [0.0, 0.0, -2.193], [-1.553, 2.69, -2.193], [-9.318, 0.0, -0.294], [-10.871, 2.69, -0.294], [-6.212, 5.38, -0.294], [-7.765, 2.69, -0.294], [-3.106, 5.38, -0.294], [-4.659, 2.69, -0.294], [0.0, 0.0, -0.294], [-1.553, 2.69, -0.294], [-10.871, 4.483, 0.294], [0.0, 1.793, 0.294], [-7.765, 4.483, 0.294], [-9.318, 1.793, 0.294], [-4.659, 4.483, 0.294], [-6.212, 1.793, 0.294], [-1.553, 4.483, 0.294], [-3.106, 1.793, 0.294], [-10.871, 4.483, 2.193], [0.0, 1.793, 2.193], [-7.765, 4.483, 2.193], [-9.318, 1.793, 2.193], [-4.659, 4.483, 2.193], [-6.212, 1.793, 2.193], [-1.553, 4.483, 2.193], [-3.106, 1.793, 2.193], [-9.318, 0.0, 2.781], [-10.871, 2.69, 2.781], [-6.212, 5.38, 2.781], [-7.765, 2.69, 2.781], [-3.106, 5.38, 2.781], [-4.659, 2.69, 2.781], [0.0, 0.0, 2.781], [-1.553, 2.69, 2.781], [-9.308, -0.005, 4.682], [-10.859, 2.682, 4.682], [-6.202, 5.375, 4.679], [-7.756, 2.685, 4.679], [-3.094, 5.373, 4.681], [-4.65, 2.685, 4.682], [0.01, -0.008, 4.68], [-1.541, 2.684, 4.68], [-10.859, 4.475, 5.272], [0.013, 1.784, 5.27], [-7.753, 4.476, 5.271], [-9.304, 1.787, 5.277], [-4.648, 4.479, 5.268], [-6.204, 1.788, 5.27], [-1.539, 4.475, 5.272], [-3.092, 1.788, 5.266], [-12.404, 1.774, 7.168], [-7.743, 4.471, 7.169], [-3.083, 1.785, 7.165], [-4.639, 4.479, 7.168], [-6.198, 1.785, 7.17], [-10.853, 4.469, 7.171], [-1.532, 4.468, 7.177], [-9.293, 1.784, 7.181], [-4.641, 2.68, 7.744], [-3.083, -0.005, 7.749], [-9.295, 5.36, 7.762], [-6.195, 5.372, 7.763], [-1.525, 2.67, 7.763], [-10.856, 2.674, 7.762], [-12.4, -0.015, 7.77], [-7.74, 2.688, 7.777], [-4.633, 2.689, 9.632], [-9.291, 5.361, 9.655], [-3.072, -0.0, 9.663], [-6.18, 5.372, 9.664], [-1.52, 2.662, 9.67], [-10.851, 2.66, 9.66], [0.024, 5.344, 9.677], [-7.735, 2.689, 9.696], [-9.289, 1.774, 10.196], [-1.531, 4.454, 10.23], [-4.624, 4.473, 10.219], [-3.09, 1.802, 10.264], [-6.177, 1.786, 10.317], [-10.833, 4.453, 10.312], [-7.731, 4.491, 10.34], [-12.385, 1.747, 10.336], [-11.282, 0.016, 11.952], [-3.948, 2.184, 11.976], [-4.132, 4.854, 11.975], [-9.066, 1.679, 11.965], [-6.391, 3.237, 11.912], [-1.536, 3.984, 12.011], [-6.561, 0.798, 12.079], [-9.093, 4.394, 12.008], [-1.586, 1.205, 11.997], [-11.507, 2.916, 12.111], [-0.633, -0.068, 12.929], [-5.692, 4.717, 12.92], [-8.137, 3.153, 12.919], [-8.164, 0.388, 13.005], [-10.658, 1.526, 12.975], [-0.67, 2.58, 12.981], [-3.202, 3.614, 12.982], [-5.596, 2.035, 12.986], [-3.169, 0.938, 12.966], [-10.601, 4.195, 13.056], [-1.887, 4.468, 14.943], [-6.86, 1.231, 14.958], [-6.865, 3.917, 14.949], [-9.343, 2.319, 14.962], [-11.842, 0.715, 14.982], [-1.892, 1.76, 14.968], [-4.364, 0.136, 14.96], [-4.35, 2.844, 14.96], [-9.335, 5.005, 14.989], [-11.851, 3.385, 15.001], [-8.872, 1.594, 16.498], [-6.381, 0.524, 16.502], [-3.88, 4.824, 16.507], [-1.361, 1.082, 16.516], [-11.344, 5.369, 16.514], [-8.879, 4.288, 16.535], [-6.382, 3.206, 16.495], [-3.879, 2.147, 16.514], [-1.358, 3.721, 16.454], [-11.37, 2.669, 16.544], [-10.492, 4.062, 17.28], [-8.0, 2.981, 17.257], [-5.499, 1.902, 17.242], [-2.991, 3.52, 17.249], [-0.548, 2.462, 17.347], [-10.481, 1.373, 17.275], [-7.997, 0.295, 17.255], [-5.504, 4.593, 17.229], [-3.006, 0.831, 17.233], [-0.541, 5.122, 17.272], [-9.277, 2.238, 19.551], [-6.775, 1.145, 19.542], [-4.273, 5.435, 19.56], [-1.766, 1.712, 19.547], [-11.767, 0.592, 19.578], [-9.275, 4.923, 19.575], [-6.758, 3.837, 19.535], [-4.264, 2.74, 19.527], [-1.764, 4.312, 19.525], [-11.8, 3.279, 19.551]]}}], "notes_on_the_results": {"notes": ["in cell 4 part of the thin contact has sheared or left its crystal's sites, and the interface energy includes what that gained", "the search could add or remove atoms at the chemical potentials given, as if from a reservoir, and the interface energy includes what that gained; had the two crystals been their only source, with pure elements left over, the same cells would give 2.34 J/m², or less if those elements reacted in turn"]}, "run_times": ["structure search with the learned potential PET-MAD, 8 runs (147 to 239 atoms): 791 to 1,529 s each on 16 vCPUs (AMD EPYC).", "r²SCAN relaxation in our DFT code, 3 runs (154 to 239 atoms): 180 to 781 s each on 16 vCPUs (AMD EPYC).", "r²SCAN single point in our DFT code, 3 runs (154 to 239 atoms): 116 to 252 s each on 16 vCPUs (AMD EPYC, Intel Xeon).", "structure search with the learned potential PET-MAD (148 atoms): 1,268 s on 16 vCPUs (AMD EPYC).", "r²SCAN relaxation of a contact's cell in our DFT code (148 atoms): 374 s on 16 vCPUs (Intel Xeon).", "r²SCAN single point of a contact's cell in our DFT code (148 atoms): 289 s on 16 vCPUs (Intel Xeon).", "r²SCAN single point of the bulk semiconductor in our DFT code (4 atoms): 5 s on 16 vCPUs (Intel Xeon).", "r²SCAN single points of the bulk references in our DFT code, 4 runs (1 to 4 atoms): 3 to 7 s each on 8 vCPUs (AMD EPYC, Intel Xeon).", "r²SCAN single points of the bulk references in our DFT code, 2 runs (1 to 2 atoms): 4 to 7 s each on 16 vCPUs (AMD EPYC)."]}